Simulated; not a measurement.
{"formula": "ScPdCuSi2", "space_group": "I-4m2", "property": "relaxed structure and formation energy", "method": {"name": "r²SCAN", "program": "dft", "known_error": "On alloys and other crystals with few anions or none in our tests, it missed measured formation enthalpies by 0.05 eV per atom and volumes by 1.5% on average. Its competing phases and elements may have used one too. Put on one zero, their energies agreed within 0.13 meV per atom in nine of ten, but about one magnetic run in fifty ended in another state."}, "notes": ["A learned potential took the relaxation's first steps, and DFT finished it. No distortion of lower symmetry was looked for, except any that an order of spins or orbitals brings, so the crystal may be unstable against one.", "The hull is built from a list of measured and predicted phases of these elements, in the same method. Most of those were relaxed by a learned potential and then loosely by DFT, which in a few left the potential's cell as it was.", "In our tests the cohesive energies of 22 transition metals missed by 0.4 eV per atom on average, and a compound carries its elements' errors in proportion.", "The states at the Fermi level are averaged over about 0.1 eV.", "The formation energy is relative to hcp Sc (ferromagnetic in r²SCAN, unlike the real metal; the moments lower that metal by about 40 meV per Sc atom), fcc Pd (ferromagnetic in r²SCAN, unlike the real metal; the moments lower that metal by about 10 meV per Pd atom), fcc Cu and diamond Si.", "Our list of phases has no other structure of this formula, so none was compared."], "values": {"formation_energy_eV_per_atom": -0.694, "energy_above_hull_meV_per_atom": 0, "cohesive_energy_eV_per_atom": 4.97, "band_gap_eV": 0.0, "states_at_fermi_level_per_eV_per_atom": 0.31, "unenhanced_sommerfeld_coefficient_mJ_per_K2_per_mol_of_atoms": 0.73, "density_g_per_cm3": 5.9, "volume_Å3_per_atom": 15.27, "magnetic_order": "none", "dimensions_of_bonding": 3, "is_polar": false, "nearest_neighbours_Å": {"Si–Si": 2.27, "Cu–Si": 2.4, "Pd–Si": 2.4, "Sc–Si": 2.97}, "neighbours": {"Sc": "8 Si at 2.97 Å, 4 Pd at 3.20 Å and 4 Cu at 3.20 Å", "Pd": "4 Si at 2.40 Å, 4 Cu at 2.74 Å and 4 Sc at 3.20 Å [distorted cuboctahedron]", "Cu": "4 Si at 2.40 Å, 4 Pd at 2.74 Å and 4 Sc at 3.20 Å [distorted cuboctahedron]", "Si": "1 Si at 2.27 Å, 2 Pd at 2.40 Å, 2 Cu at 2.40 Å and 4 Sc at 2.97 Å"}, "shortest_distances_of_other_pairs_Å": {"Sc–Sc": 3.88, "Pd–Pd": 3.88, "Cu–Cu": 3.88}, "lowest_mixture_of_other_formulas": [{"formula": "ScCu2Si2", "space_group": "I4/mmm", "share_of_atoms": 0.5, "formation_energy_eV_per_atom": -0.527, "structure_is_from": "the Materials Project"}, {"formula": "ScPd2Si2", "space_group": "I4/mmm", "share_of_atoms": 0.5, "formation_energy_eV_per_atom": -0.845, "structure_is_by_analogy": true}], "energy_above_that_mixture_meV_per_atom": -8}, "structure": {"cell": {"a": 3.876, "c": 10.164}, "sites": [["Sc", "2a", 0, 0, 0], ["Pd", "2c", 0, 0.5, 0.25], ["Cu", "2d", 0, 0.5, 0.75], ["Si", "4e", 0, 0, 0.3886]], "relaxed_in": "r²SCAN", "before_relaxation": {"source": "a calculated one from the Alexandria database", "space_group": "I-4m2", "cell": {"a": 3.893, "c": 10.262}, "sites": [["Sc", "2a", 0, 0, 0], ["Pd", "2c", 0, 0.5, 0.25], ["Cu", "2d", 0, 0.5, 0.75], ["Si", "4e", 0, 0, 0.3893]]}}, "notes_on_the_results": {"notes": ["The relaxed crystal is itself among the listed phases, one from Alexandria.", "No lower state came from starting with parallel or opposed spins."]}, "run_times": {"relaxation_and_ground_state": ["The learned potential PET-MAD, first guess at the structure, which DFT may not use (5 atoms): 11 s on 4 vCPUs (Intel Xeon).", "r²SCAN single point, 9 runs: from 6 s (5 atoms, 400 k-points, light settings) to 21 s (10 atoms, 200 k-points, spin-polarised, light settings) on 4 vCPUs (AMD EPYC), summing to 1.7 min.", "r²SCAN single point (10 atoms, 288 k-points, spin-polarised, light settings): 15 s on 16 vCPUs (AMD EPYC).", "r²SCAN relaxation (5 atoms, 512 k-points, 5 steps): 13 s on 4 vCPUs (AMD EPYC).", "r²SCAN single point with band energies (5 atoms, 576 k-points, bands at 284 k-points): 21 s on 4 vCPUs (AMD EPYC).", "Together these used 14 vCPU-minutes."]}}